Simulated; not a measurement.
{"formula": "BaAg5Al7", "space_group": "Imm2", "property": "orbital make-up of the electronic states", "method": {"name": "r²SCAN, with Löwdin's projections of the states", "program": "our DFT code", "known_error": "In our tests on 61 crystals, our DFT code and VASP agreed within 0.05 eV on a centre and 1 point on a share nine times in ten, but another choice of orbitals often changes a share by 10 to 60% of itself, and typically moves a centre by 0.1 eV, or by 0.3 for an early metal's d and 0.7 for a metal's p."}, "notes": ["Our DFT code projects the states on free atoms' orbitals, made orthogonal by Löwdin's method, and our own script averages over energy, so counts and shares are approximate.", "A shell's centre is the mean energy of the middle 80% of its filled states, over all its element's atoms, and its marks are the means around their 10% and 90% points. Its count includes its share of the bonds, so a formally empty shell has one too.", "Energies are from the Fermi level, and states are counted down to −12 eV, or −17 for Ba 5p and Al 3p. A shell may have gaps between its marks, so its centre is a mean and needn't be a level. Weight in a distant band can pull a mark far out, and the centre too.", "Densities of states are of both spins, and are converged to about 5%, except beside narrow peaks and in dips. Those at the Fermi level are averaged over about 0.1 eV, so beside a steep edge they take in its tail.", "The rest of the states lies in shells that aren't named, such as most elements' outer s, or in no orbital, as between the atoms. Most metals' empty p shells aren't projected on, so their neighbours' counts and shares take in part of that weight.", "The empty d shell of Ba is projected on for the shares, and not for the counts.", "The d shell of Ba is wide enough to take in part of the neighbours' states, so its weight at the Fermi level can be too high.", "These states are calculated without spin–orbit coupling, which would split Ba 5p."], "structure": {"cell": {"a": 5.495, "b": 9.465, "c": 9.343}, "sites": [["Ba", "2a", 0, 0, 0], ["Ag", "2b", 0, 0.5, 0.2765], ["Ag", "8e", 0.2486, 0.2576, 0.7499], ["Al", "2a", 0, 0, 0.3587], ["Al", "2a", 0, 0, 0.6422], ["Al", "2b", 0, 0.5, 0.7437], ["Al", "4d", 0, 0.2652, 0.4979], ["Al", "4d", 0, 0.3574, 0.0094]], "relaxed_in": "r²SCAN", "starting_structure": "a calculated one from the Alexandria database"}, "values": {"filled_shells": {"Ba 5p": {"electrons_per_atom": 5.9, "centre_eV": -13.37, "lower_mark_eV": -13.4, "upper_mark_eV": -11.6}, "Ag 4d": {"electrons_per_atom": 9.7, "centre_eV": -5.74, "lower_mark_eV": -7.0, "upper_mark_eV": -4.4}, "Al 3p": {"electrons_per_atom": 2.4, "centre_eV": -3.59, "lower_mark_eV": -7.9, "upper_mark_eV": -0.8}}, "states_at_the_fermi_level_per_eV_per_atom": 0.24, "mean_states_per_eV_per_atom_in_ranges_from_the_fermi_level": {"−1.5 to 0 eV": 0.33, "−0.3 to 0 eV": 0.25, "0 to 0.3 eV": 0.25, "0 to 1.5 eV": 0.3}, "shares_at_the_fermi_level_percent": {"Al 3p": 53, "Ba 5d": 16, "Ag 4d": 7, "the rest": 24}, "states_at_the_fermi_level_per_eV_per_atom_of_its_element": {"Ba 5d": 0.5, "Ag 4d": 0.047, "Al 3p": 0.24}}, "ground_state": {"method": "r²SCAN", "program": "our DFT code", "energy_above_hull_meV_per_atom": 28, "magnetic_order": "none"}, "notes_on_the_results": {"notes": ["Within 1.5 eV of the Fermi level the density of states, per eV and atom and averaged over about 0.1 eV, is highest (0.46) at −1.30 eV. Within 1.5 eV of the Fermi level it is lowest (0.21) at +0.55 eV."]}, "run_times": {"this_property": ["Our DFT code, r²SCAN single point with density of states, 2 runs (13 atoms, 8×8×8 k-mesh, 14×14×14 k-mesh for the density of states): 1.7 to 1.8 min each on 16 vCPUs (AMD EPYC).", "Of these, the runs added for the analysis of the shells (methods run: r²SCAN) used 27 vCPU-minutes.", "Of these, the runs added for the analysis of the Fermi level (methods run: r²SCAN) used 28 vCPU-minutes.", "A calculation may also rest on runs that weren't added for it."]}}